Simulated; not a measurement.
{"formula": "HfZr5P6", "space_group": "C2/m", "property": "Bader charges", "method": {"name": "r²SCAN, with Bader's analysis of the density", "program": "our DFT code", "known_error": "In our tests on over 100 crystals, our DFT code's and VASP's mean charges of an element differed by 0.01 e in the median, and by about 0.3 e at most, in perchlorates, where our DFT code's match a calculation with all the electrons."}, "notes": ["A Bader charge is not an oxidation state: in a salt it's usually smaller, and in an alloy it also counts how the atoms share the space.", "Our own script averages the atoms' charges, and gives any maximum of the density on a bond between two like atoms of a non-metal or metalloid to those atoms.", "Electrons between the atoms, as in an electride, count as an atom's unless the density has a maximum there.", "The values leave out spin–orbit coupling."], "structure": {"cell": {"a": 6.469, "b": 11.201, "c": 6.465, "beta": 109.46}, "sites": [["Hf", "2a", 0, 0, 0], ["Zr", "2d", 0, 0.5, 0.5], ["Zr", "4g", 0, 0.3325, 0], ["Zr", "4h", 0, 0.1687, 0.5], ["P", "4i", 0.2475, 0, 0.751], ["P", "8j", 0.248, 0.165, 0.2482]], "relaxed_in": "r²SCAN", "starting_structure": "a calculated one from the Alexandria database"}, "values": {"mean_charges_e": {"Hf": 1.83, "Zr": 1.74, "P": -1.76}, "mean_basin_volumes_Å3": {"Hf": 13.2, "Zr": 13.5, "P": 23.3}}, "ground_state": {"method": "r²SCAN", "program": "our DFT code", "energy_above_hull_meV_per_atom": 49, "magnetic_order": "none"}, "run_times": {"this_property": ["Our DFT code, r²SCAN single point with Bader charges (12 atoms, 8×8×8 k-mesh): 19 s on 16 vCPUs (AMD EPYC)."]}}